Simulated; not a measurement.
{"formula": "SrTiO3", "space_group": "P4mm", "property": "phonon spectrum", "method": {"name": "harmonic phonons by finite displacements in r²SCAN", "program": "Our DFT code for the forces and phonopy 4.13 for the dynamical matrices, with our own scripts for the force constants, their interpolation and the sums", "known_error": "In our tests of r²SCAN, 11 of 136 crystals with a measured structure had an imaginary mode, and in 7 crystals whose lowest mode was at 20i to 73i cm⁻¹, VASP's lay within 9 cm⁻¹ of it. Those tests had phonopy's usual interpolation, and not this one, which hasn't been tested against measurement. It's least sure for the softest sound waves, which it can make too stiff or too soft, above all in layers, chains or molecules."}, "notes": ["The force constants are from frozen waves at 10 distinct wavevectors, on a superlattice that is at least 13 Å across.", "The LO–TO splitting is from Born charges and ε∞ found by perturbation theory in our DFT code with r²SCAN.", "The optical frequencies at Γ are without the shift of the longitudinal modes.", "The zone's boundary is listed only where a wave doubles the cell.", "A negative frequency is an imaginary one.", "The remaining notes are on the crystal's structure and ground state.", "The gap in r²SCAN is typically 20 to 30% too narrow, by our tests."], "caution": "Some of these results are doubtful; see the notes after them.", "structure": {"cell": {"a": 3.904, "c": 3.922}, "sites": [["Sr", "1a", 0, 0, 0], ["Ti", "1b", 0.5, 0.5, 0.4965], ["O", "1b", 0.5, 0.5, 0.0161], ["O", "2c", 0.5, 0, 0.516]], "relaxed_in": "r²SCAN", "starting_structure": "a calculated one from the Open Quantum Materials Database"}, "values": {"has_imaginary_modes": true, "most_imaginary_frequency_cm-1": -56, "most_imaginary_at": "A", "highest_frequency_cm-1": 843, "optical_frequencies_at_gamma_cm-1": [-49, -49, 124, 163, 163, 200, 253, 253, 253, 536, 536, 549], "highest_longitudinal_frequency_at_gamma_cm-1": 781, "frequencies_at_zone_boundary_cm-1": {"A": [-56, -56, -54, 135, 137, 137, 384, 434, 434, 442, 442, 445, 477, 540, 843], "R": [48, 107, 111, 115, 115, 265, 270, 330, 333, 439, 456, 469, 482, 554, 810], "M": [53, 107, 116, 116, 168, 267, 267, 330, 330, 472, 480, 481, 481, 502, 806], "Z": [100, 100, 113, 113, 169, 176, 176, 273, 288, 324, 324, 505, 505, 536, 772], "X": [108, 109, 109, 155, 164, 180, 216, 278, 290, 324, 326, 503, 519, 546, 755]}, "dispersion_cm-1": {"(ζ, 0, 0)": {"ζ = 0": [-49, 0, 0, 0, 124, 161, 163, 200, 253, 253, 253, 465, 536, 549, 773], "ζ = 1/8*": [28, 49, 76, 81, 137, 161, 178, 204, 259, 261, 262, 475, 533, 546, 780], "ζ = 1/4*": [65, 80, 131, 138, 157, 158, 207, 228, 273, 283, 283, 499, 524, 538, 786], "ζ = 3/8*": [88, 100, 131, 156, 159, 176, 216, 263, 285, 310, 311, 511, 524, 531, 770], "ζ = 1/2": [108, 109, 109, 155, 164, 180, 216, 278, 290, 324, 326, 503, 519, 546, 755]}, "(ζ, ζ, 0)": {"ζ = 0": [-49, 0, 0, 0, 124, 161, 163, 200, 253, 253, 253, 465, 536, 549, 773], "ζ = 1/8*": [61, 64, 106, 131, 149, 175, 208, 210, 252, 268, 283, 477, 535, 543, 779], "ζ = 1/4": [94, 94, 126, 170, 171, 232, 239, 246, 296, 343, 350, 496, 522, 529, 791], "ζ = 3/8*": [106, 106, 119, 122, 169, 257, 264, 302, 320, 424, 438, 496, 500, 516, 802], "ζ = 1/2": [53, 107, 116, 116, 168, 267, 267, 330, 330, 472, 480, 481, 481, 502, 806]}, "(0, 0, ζ)": {"ζ = 0": [-49, -49, 0, 0, 0, 163, 163, 166, 253, 253, 253, 467, 536, 536, 781], "ζ = 1/8*": [24, 24, 72, 72, 79, 161, 161, 182, 259, 261, 261, 476, 533, 533, 789], "ζ = 1/4*": [62, 62, 132, 132, 133, 158, 158, 221, 272, 283, 283, 497, 524, 524, 797], "ζ = 3/8*": [85, 85, 129, 129, 160, 171, 171, 258, 284, 310, 310, 512, 512, 523, 785], "ζ = 1/2": [100, 100, 113, 113, 169, 176, 176, 273, 288, 324, 324, 505, 505, 536, 772]}}, "density_of_states": {"bin_width_cm-1": 50, "percent_of_modes": [0, 5, 20, 11, 9, 8, 8, 7, 5, 8, 11, 1, 0, 0, 0, 3, 3], "percent_imaginary": 0.1}, "mean_frequency_cm-1": null, "zero_point_energy_meV_per_atom": null, "vibrational_entropy_J_per_K_mol_atoms": null, "isochoric_heat_capacity_J_per_K_mol_atoms": null}, "measured": ["The measured standard entropy is 21.83 J/(K·mol of atoms), from galvanic measurements, for the crystal whose published structure has space group Pm-3m (quoted by Guguschev et al., arXiv:1310.2117, 2013).", "The measured highest infrared-active phonon that isn't an LO mode is 546 cm⁻¹, at room temperature, by infrared reflectivity, on a bulk crystal, for the crystal whose published structure has space group Pm-3m (Xu et al., Nature Communications, 2024).", "A measured entropy includes any share of the spins and of the conduction electrons, and what expansion adds, which a value at a fixed volume leaves out.", "A measured frequency includes anharmonicity, which a harmonic one leaves out, and a mode that the measurement doesn't see can lie higher.", "Measured on SrTiO3 (cubic perovskite, Pm-3m): highest zone-centre phonon 546 cm⁻¹ (earlier experimental reports)."], "ground_state": {"method": "r²SCAN", "program": "our DFT code", "energy_above_hull_meV_per_atom": 0, "magnetic_order": "none"}, "notes_on_the_results": {"notes": ["For the interpolation, each force constant, apart from the dipoles' part, which is summed by Ewald's method, is shared among its pair's periodic images, with weights that fall as the seventh power of their distance, and the shares are then adjusted to meet Born and Huang's conditions of rotational invariance and zero stress. That leaves the modes at the superlattice's own wavevectors as they were calculated.", "There are imaginary modes at 2 of the 10 wavevectors that were calculated. The lowest calculated mode is 56i cm⁻¹ at A. It has 100% of its kinetic energy on O. O moves furthest. So the crystal would distort at 0 K, unless zero-point motion prevents it. Heat can make such a structure stable, which harmonic phonons can't show.", "The sums over the modes don't count as values, since they need every mode to be real. With every imaginary mode, which is 0.1% of all, taken as a real one of the same size, the sums over the zone give a mean frequency of 319 cm⁻¹, a zero-point energy of 59.4 meV per atom, and at 298 K an entropy of 22.1 and a heat capacity of 20.0 J/(K·mol of atoms). The lowest gap in the spectrum runs from 561 to 755 cm⁻¹.", "The dispersion's lines are in the reciprocal axes of the conventional cell, and run from Γ up to the wave that doubles the primitive cell. A point with * is interpolated, which is least sure for the lowest branches, and can make a real mode imaginary, or an imaginary one real. At ζ = 0 the longitudinal modes have their shift for that direction."]}, "run_times": {"this_property": ["Our DFT code, r²SCAN single point, 29 runs: from 10 s (5 atoms, 8×8×8 k-mesh) to 61 s (10 atoms, 256 k-points) on 4 vCPUs, summing to 13 min.", "Our DFT code, r²SCAN single point, 28 runs (20 atoms, 128 k-points): 14 to 20 s each on 16 vCPUs (AMD EPYC), summing to 7.9 min.", "Our DFT code, r²SCAN DFPT permittivity and Born charges with their ground state (5 atoms, 250 k-points, further k-points of its own for the field's response): 12 s on 4 vCPUs (AMD EPYC).", "phonopy, phonon spectrum and thermal properties from given force constants (5 atoms): 3 s on 4 vCPUs (AMD EPYC).", "phonopy, phonon spectrum and thermal properties from given force constants (5 atoms): 2 s on 1 vCPU (Intel Xeon).", "phonopy, phonon density of states from given force constants (5 atoms): 1 s on 1 vCPU (Intel Xeon).", "phonopy, phonon dispersion from given force constants (5 atoms): 1 s on 1 vCPU (Intel Xeon).", "Together these used 3.0 vCPU-hours."]}}